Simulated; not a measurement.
{"formula": "ZrTiCN", "space_group": "R3m", "property": "electric field gradients and quadrupole couplings", "method": {"name": "r²SCAN", "program": "dft", "known_error": "In our tests on 74 crystals, 83 quadrupole couplings of various elements lay typically 10% from the measured ones, and within 25% four times in five, though small ones can be far off."}, "notes": ["The gradients are for atoms at rest. Vzz is the tensor's principal value of largest size. A coupling is the size of eQVzz/h, for the isotope's tabulated quadrupole moment Q (Stone, IAEA, INDC(NDS)-0833, 2021)."], "caution": "Some of these results are doubtful; see the notes after them.", "values": {"sites": {"Zr": {"Vzz_1e21_V_per_m2": 0.02}, "Ti": {"Vzz_1e21_V_per_m2": 0.02}, "C": {"Vzz_1e21_V_per_m2": 0.07, "asymmetry": 0.0}, "N": {"Vzz_1e21_V_per_m2": -0.3, "asymmetry": 0.0, "Vzz_axis": "along c", "isotope": "14N", "quadrupole_coupling_size_MHz": 0.148, "highest_NQR_line_MHz": 0.111}}}, "structure": {"cell": {"a": 3.168, "c": 15.477}, "sites": [["Zr", "3a", 0, 0, 0], ["Ti", "3a", 0, 0, 0.4983], ["C", "3a", 0, 0, 0.7551], ["N", "3a", 0, 0, 0.2451]], "relaxed_in": "r²SCAN", "starting_structure": "a calculated one from the Materials Project"}, "ground_state": {"method": "r²SCAN", "program": "dft", "energy_above_hull_meV_per_atom": 69, "magnetic_order": "none"}, "notes_on_the_results": {"notes": ["By Löwdin's projections, N's p orbital along the axis of Vzz holds 1.42 electrons, and the two across it 1.43 each on average. These counts move charge from anions to cations, so they compare only between sites with like neighbours, and to about 0.03 electron. In our tests an imbalance of under 0.2 electron followed the gradient poorly.", "At Zr, Ti and C, a coarser mesh of k-points may change the gradient by up to a quarter, or by 0.04 × 10²¹ V/m² where it is small.", "At Zr the asymmetry comes out as 0.00, and 91Zr's coupling and highest NQR line as 0.089 and 0.027 MHz. Only Vzz is given as a value, and it shows only that the gradient is near zero, since in a metal so small a one may be mostly the k-mesh's noise.", "At Ti the asymmetry comes out as 0.00, and 49Ti's coupling and highest NQR line as 0.108 and 0.023 MHz. Only Vzz is given as a value, and it shows only that the gradient is near zero, since in a metal so small a one may be mostly the k-mesh's noise."]}, "run_times": {"this_property": ["r²SCAN single point with electric field gradients (4 atoms, 23,328 k-points): 18 s on 16 vCPUs (AMD EPYC).", "r²SCAN single point with electric field gradients (4 atoms, 8,788 k-points): 14 s on 4 vCPUs (AMD EPYC).", "r²SCAN single point (4 atoms, 5,324 k-points): 13 s on 4 vCPUs (AMD EPYC).", "Together these used 6.6 vCPU-minutes."]}}